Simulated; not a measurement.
{"formula": "Mg4V2O9", "space_group": "P-3c1", "property": "infrared spectrum", "method": {"name": "r²SCAN, from the harmonic vibrations at Γ and the Born charges", "program": "dft", "known_error": "In our tests of r²SCAN on 200 measured infrared and Raman lines of 41 crystals, half of the frequencies were within 1.6% and nine in ten within 7%, soft ones worst, but no intensity was compared with a measurement."}, "notes": ["By symmetry, the optical modes are 7A1g + 15Eg, seen in Raman spectra alone; 7A2u + 14Eu, seen in infrared spectra alone; and 7A1u + 8A2g, seen in neither.", "Only a few kinds of bond are examined in naming a mode's motion, so it may also stretch others.", "The lines are at their harmonic, transverse frequencies. Stability away from Γ wasn't calculated. Intensities are areas, averaged over directions and for a mole of the formula as it's written. A relative one has the largest as 100, and is null where symmetry forbids the line. Brackets give the direction of the field that is absorbed. Only the main shares of the kinetic energy are given.", "The remaining notes are on the crystal's structure and ground state.", "In our tests on thirteen oxides of pentavalent V, the gap in r²SCAN was from 13% narrower than the measured one to 30% wider, and more often wider."], "values": {"infrared_active_lines": 21, "strongest_line_cm-1": 613, "its_intensity_km_per_mol": 3717, "total_intensity_km_per_mol": 15485, "highest_polar_longitudinal_frequency_cm-1": 823, "lines": [{"frequency_cm-1": 82, "symmetry": "Eu (⊥ c)", "relative_intensity": 0, "raman_active": false, "kinetic_energy": "V 48%, O 26%, Mg 26%"}, {"frequency_cm-1": 106, "symmetry": "Eg", "relative_intensity": null, "raman_active": true, "kinetic_energy": "O 46%, V 30%, Mg 24%"}, {"frequency_cm-1": 153, "symmetry": "Eg", "relative_intensity": null, "raman_active": true, "kinetic_energy": "V 70%, O 22%"}, {"frequency_cm-1": 183, "symmetry": "A2g", "relative_intensity": null, "raman_active": false, "kinetic_energy": "V 48%, O 41%"}, {"frequency_cm-1": 205, "symmetry": "Eu (⊥ c)", "relative_intensity": 10, "raman_active": false, "kinetic_energy": "O 62%, Mg 28%"}, {"frequency_cm-1": 221, "symmetry": "A1g", "relative_intensity": null, "raman_active": true, "kinetic_energy": "Mg 90%"}, {"frequency_cm-1": 229, "symmetry": "A2u (∥ c)", "relative_intensity": 2, "raman_active": false, "kinetic_energy": "Mg 57%, V 24%, O 20%"}, {"frequency_cm-1": 233, "symmetry": "A1u", "relative_intensity": null, "raman_active": false, "kinetic_energy": "Mg 53%, O 42%"}, {"frequency_cm-1": 235, "symmetry": "A2g", "relative_intensity": null, "raman_active": false, "kinetic_energy": "Mg 81%"}, {"frequency_cm-1": 235, "symmetry": "Eg", "relative_intensity": null, "raman_active": true, "kinetic_energy": "O 83%, Mg 16%"}, {"frequency_cm-1": 250, "symmetry": "Eu (⊥ c)", "relative_intensity": 0, "raman_active": false, "kinetic_energy": "Mg 54%, O 39%"}, {"frequency_cm-1": 255, "symmetry": "A2g", "relative_intensity": null, "raman_active": false, "kinetic_energy": "Mg 80%, O 19%"}, {"frequency_cm-1": 272, "symmetry": "Eg", "relative_intensity": null, "raman_active": true, "kinetic_energy": "O 79%, Mg 21%"}, {"frequency_cm-1": 277, "symmetry": "A2u (∥ c)", "relative_intensity": 67, "raman_active": false, "kinetic_energy": "Mg 50%, O 37%"}, {"frequency_cm-1": 282, "symmetry": "A1u", "relative_intensity": null, "raman_active": false, "kinetic_energy": "Mg 57%, V 37%"}, {"frequency_cm-1": 294, "symmetry": "Eu (⊥ c)", "relative_intensity": 22, "raman_active": false, "kinetic_energy": "O 55%, Mg 44%"}, {"frequency_cm-1": 304, "symmetry": "A1g", "relative_intensity": null, "raman_active": true, "kinetic_energy": "Mg 70%, V 24%"}, {"frequency_cm-1": 311, "symmetry": "Eu (⊥ c)", "relative_intensity": 33, "raman_active": false, "kinetic_energy": "O 54%, Mg 40%"}, {"frequency_cm-1": 314, "symmetry": "Eg", "relative_intensity": null, "raman_active": true, "kinetic_energy": "O 56%, Mg 43%"}, {"frequency_cm-1": 326, "symmetry": "Eg", "relative_intensity": null, "raman_active": true, "kinetic_energy": "O 52%, Mg 45%"}, {"frequency_cm-1": 346, "symmetry": "A1g", "relative_intensity": null, "raman_active": true, "kinetic_energy": "O 64%, Mg 19%, V 17%"}, {"frequency_cm-1": 356, "symmetry": "Eg", "relative_intensity": null, "raman_active": true, "kinetic_energy": "Mg 48%, O 37%"}, {"frequency_cm-1": 364, "symmetry": "Eu (⊥ c)", "relative_intensity": 2, "raman_active": false, "kinetic_energy": "Mg 62%, O 32%"}, {"frequency_cm-1": 370, "symmetry": "A2u (∥ c)", "relative_intensity": 1, "raman_active": false, "kinetic_energy": "O 58%, Mg 27%"}, {"frequency_cm-1": 372, "symmetry": "Eu (⊥ c)", "relative_intensity": 2, "raman_active": false, "kinetic_energy": "O 51%, Mg 29%, V 20%"}, {"frequency_cm-1": 375, "symmetry": "Eg", "relative_intensity": null, "raman_active": true, "kinetic_energy": "Mg 57%, O 30%"}, {"frequency_cm-1": 375, "symmetry": "A2g", "relative_intensity": null, "raman_active": false, "kinetic_energy": "O 82%"}, {"frequency_cm-1": 390, "symmetry": "Eg", "relative_intensity": null, "raman_active": true, "kinetic_energy": "Mg 62%, O 38%"}, {"frequency_cm-1": 391, "symmetry": "A1u", "relative_intensity": null, "raman_active": false, "kinetic_energy": "O 82%, Mg 18%"}, {"frequency_cm-1": 395, "symmetry": "Eu (⊥ c)", "relative_intensity": 20, "raman_active": false, "kinetic_energy": "O 67%, Mg 32%"}, {"frequency_cm-1": 401, "symmetry": "A1g", "relative_intensity": null, "raman_active": true, "kinetic_energy": "O 57%, V 31%"}, {"frequency_cm-1": 418, "symmetry": "A2g", "relative_intensity": null, "raman_active": false, "kinetic_energy": "O 89%"}, {"frequency_cm-1": 423, "symmetry": "A2u (∥ c)", "relative_intensity": 2, "raman_active": false, "kinetic_energy": "O 81%"}, {"frequency_cm-1": 429, "symmetry": "A1u", "relative_intensity": null, "raman_active": false, "kinetic_energy": "V 42%, Mg 40%, O 18%"}, {"frequency_cm-1": 437, "symmetry": "Eg", "relative_intensity": null, "raman_active": true, "kinetic_energy": "O 63%, Mg 32%"}, {"frequency_cm-1": 440, "symmetry": "A2u (∥ c)", "relative_intensity": 17, "raman_active": false, "kinetic_energy": "O 89%"}, {"frequency_cm-1": 445, "symmetry": "Eu (⊥ c)", "relative_intensity": 51, "raman_active": false, "kinetic_energy": "O 77%, Mg 17%"}, {"frequency_cm-1": 459, "symmetry": "Eu (⊥ c)", "relative_intensity": 0, "raman_active": false, "kinetic_energy": "O 70%, Mg 20%"}, {"frequency_cm-1": 463, "symmetry": "Eg", "relative_intensity": null, "raman_active": true, "kinetic_energy": "O 61%, Mg 21%, V 19%"}, {"frequency_cm-1": 476, "symmetry": "A1g", "relative_intensity": null, "raman_active": true, "kinetic_energy": "O 83%"}, {"frequency_cm-1": 489, "symmetry": "A2g", "relative_intensity": null, "raman_active": false, "kinetic_energy": "O 92%"}, {"frequency_cm-1": 490, "symmetry": "Eu (⊥ c)", "relative_intensity": 36, "raman_active": false, "kinetic_energy": "O 89%", "motion": "stretches V–O"}, {"frequency_cm-1": 492, "symmetry": "Eg", "relative_intensity": null, "raman_active": true, "kinetic_energy": "O 86%"}, {"frequency_cm-1": 500, "symmetry": "A1u", "relative_intensity": null, "raman_active": false, "kinetic_energy": "O 73%, Mg 27%"}, {"frequency_cm-1": 600, "symmetry": "Eu (⊥ c)", "relative_intensity": 11, "raman_active": false, "kinetic_energy": "O 78%, V 20%", "motion": "stretches V–O"}, {"frequency_cm-1": 613, "symmetry": "Eu (⊥ c)", "relative_intensity": 100, "raman_active": false, "kinetic_energy": "O 70%, V 28%", "motion": "stretches V–O"}, {"frequency_cm-1": 629, "symmetry": "A2u (∥ c)", "relative_intensity": 30, "raman_active": false, "kinetic_energy": "O 74%, Mg 17%", "motion": "stretches V–O"}, {"frequency_cm-1": 633, "symmetry": "Eg", "relative_intensity": null, "raman_active": true, "kinetic_energy": "O 89%"}, {"frequency_cm-1": 636, "symmetry": "Eu (⊥ c)", "relative_intensity": 2, "raman_active": false, "kinetic_energy": "O 88%"}, {"frequency_cm-1": 644, "symmetry": "Eg", "relative_intensity": null, "raman_active": true, "kinetic_energy": "O 83%", "motion": "stretches V–O"}, {"frequency_cm-1": 654, "symmetry": "Eg", "relative_intensity": null, "raman_active": true, "kinetic_energy": "O 76%, V 20%", "motion": "stretches V–O"}, {"frequency_cm-1": 657, "symmetry": "A1g", "relative_intensity": null, "raman_active": true, "kinetic_energy": "O 93%", "motion": "stretches V–O"}, {"frequency_cm-1": 658, "symmetry": "A1u", "relative_intensity": null, "raman_active": false, "kinetic_energy": "O 93%", "motion": "stretches V–O"}, {"frequency_cm-1": 698, "symmetry": "A2g", "relative_intensity": null, "raman_active": false, "kinetic_energy": "O 85%", "motion": "stretches V–O"}, {"frequency_cm-1": 728, "symmetry": "A2u (∥ c)", "relative_intensity": 9, "raman_active": false, "kinetic_energy": "O 99%", "motion": "stretches V–O"}, {"frequency_cm-1": 801, "symmetry": "A1u", "relative_intensity": null, "raman_active": false, "kinetic_energy": "O 86%", "motion": "stretches V–O"}, {"frequency_cm-1": 808, "symmetry": "A1g", "relative_intensity": null, "raman_active": true, "kinetic_energy": "O 89%", "motion": "stretches V–O"}, {"frequency_cm-1": 808, "symmetry": "A2g", "relative_intensity": null, "raman_active": false, "kinetic_energy": "O 85%", "motion": "stretches V–O"}]}, "structure": {"cell": {"a": 5.027, "c": 13.582}, "sites": [["Mg", "4d", "1/3", "2/3", 0.0201], ["Mg", "4d", "1/3", "2/3", 0.3073], ["V", "4c", 0, 0, 0.1448], ["O", "6f", 0.2824, 0, 0.25], ["O", "12g", 0.0303, 0.3304, 0.9133]], "relaxed_in": "r²SCAN", "starting_structure": "a calculated one from the Alexandria database"}, "ground_state": {"method": "r²SCAN", "program": "dft", "energy_above_hull_meV_per_atom": 70, "magnetic_order": "none"}, "notes_on_the_results": {"notes": ["The Born charges, as means over directions and each element's atoms, are 2.40 for Mg, 4.92 for V and −2.16 for O. A line's dipole needn't follow from the mean Born charges, since their principal values run from 1.25 to 3.11 for Mg and from −4.02 to −1.14 for O."]}, "run_times": {"this_property": ["r²SCAN DFPT Γ-point phonons, permittivity and Born charges with their ground state (30 atoms, 54 k-points, further k-points of its own for the field's response): 56 s on 16 vCPUs (AMD EPYC)."]}}